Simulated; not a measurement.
{"formula": "La5Si4", "space_group": "P4_12_12", "property": "orbital make-up of the electronic states", "method": {"name": "r²SCAN, with Löwdin's projections of the states", "program": "our DFT code", "known_error": "In our tests on 61 crystals, our DFT code and VASP agreed within 0.05 eV on a centre and 1 point on a share nine times in ten, but another choice of orbitals often changes a share by 10 to 60% of itself, and typically moves a centre by 0.1 eV, or by 0.3 for an early metal's d and 0.7 for a metal's p."}, "notes": ["Our DFT code projects the states on free atoms' orbitals, made orthogonal by Löwdin's method, and our own script averages over energy, so counts and shares are approximate.", "A shell's centre is the mean energy of the middle 80% of its filled states, over all its element's atoms, and its marks are the means around their 10% and 90% points. Its count includes its share of the bonds, so a formally empty shell has one too.", "Energies are from the Fermi level, and states are counted down to −12 eV, or −17 for La 5d and Si 3p. A shell may have gaps between its marks, so its centre is a mean and needn't be a level. Weight in a distant band can pull a mark far out, and the centre too.", "Densities of states are of both spins, and are converged to about 5%, except beside narrow peaks and in dips. Those at the Fermi level are averaged over about 0.1 eV, so beside a steep edge they take in its tail.", "The rest of the states lies in shells that aren't named, such as most elements' outer s, or in no orbital, as between the atoms. Most metals' empty p shells aren't projected on, so their neighbours' counts and shares take in part of that weight.", "The d shell of La is wide enough to take in part of the neighbours' states, so its weight in the filled states and at the Fermi level can be too high.", "The f shell of La is empty in the free atom, so its count is mixed in from other states, and its weight in the filled states and at the Fermi level depends much on the projection."], "caution": "The crystal's structure or ground state is in some doubt; see the notes after the results.", "values": {"filled_shells": {"La 5d": {"electrons_per_atom": 2.1, "centre_eV": -1.83, "lower_mark_eV": -6.0, "upper_mark_eV": -0.2}, "La 4f": {"electrons_per_atom": 0.1, "centre_eV": -1.39, "lower_mark_eV": -4.2, "upper_mark_eV": -0.2}, "Si 3p": {"electrons_per_atom": 2.9, "centre_eV": -2.06, "lower_mark_eV": -4.4, "upper_mark_eV": -0.9}}, "states_at_the_fermi_level_per_eV_per_atom": 0.71, "mean_states_per_eV_per_atom_in_ranges_from_the_fermi_level": {"−1.5 to 0 eV": 0.73, "−0.3 to 0 eV": 0.68, "0 to 0.3 eV": 0.91, "0 to 1.5 eV": 0.86}, "shares_at_the_fermi_level_percent": {"La 5d": 75, "Si 3p": 11, "La 4f": 6, "the rest": 8}, "states_at_the_fermi_level_per_eV_per_atom_of_its_element": {"La 5d": 0.96, "La 4f": 0.075, "Si 3p": 0.18}}, "structure": {"cell": {"a": 8.048, "c": 15.755}, "sites": [["La", "4a", 0.1924, 0.1924, 0], ["La", "8b", 0.011, 0.6206, 0.697], ["La", "8b", 0.0225, 0.1261, 0.6255], ["Si", "8b", 0.0797, 0.2895, 0.809], ["Si", "8b", 0.1705, 0.8042, 0.9565]], "relaxed_in": "r²SCAN", "starting_structure": "a measured one from the Crystallography Open Database"}, "ground_state": {"method": "r²SCAN", "program": "our DFT code", "energy_above_hull_meV_per_atom": 6, "magnetic_order": "ferromagnetic", "kind_of_order_is_decided_in_this_method": false}, "notes_on_the_results": {"notes": ["Within 1.5 eV of the Fermi level the density of states, per eV and atom and averaged over about 0.1 eV, is highest (1.42) at the upper end of that range. Within 1.5 eV of the Fermi level it is lowest (0.41) at −0.35 eV.", "The remaining notes are on the crystal's structure and ground state.", "The magnetic order is undecided, since the lowest states are too close to rank with confidence. DFT often gives a metal weak moments that the real one lacks, so this one's may not be real."]}, "run_times": {"this_property": ["Our DFT code, r²SCAN single point with density of states (36 atoms, 75 k-points, 320-point k-mesh for the density of states, spin-polarised): 23 min on 16 vCPUs (AMD EPYC).", "Our DFT code, r²SCAN single point with density of states (36 atoms, 196 k-points, 320-point k-mesh for the density of states, spin-polarised): 66 min on 32 vCPUs (Intel Xeon).", "Together these used 41 vCPU-hours."]}}